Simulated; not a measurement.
{"formula": "CoCr2O4", "space_group": "Fd-3m", "property": "relaxed structure and ground state", "method": {"name": "optB88-vdW", "program": "VASP 6.6.1", "in_general": "The crystal is relaxed with density functional theory in VASP, a plane-wave PAW code, using optB88-vdW, a nonlocal van der Waals functional, with spin. DFT starts from a learned potential's guess (PET-MAD or PET-OMat) where that lies near the starting structure, and from the starting structure too where the guess goes far. A few collinear magnetic orders are tried wherever a moment survives, and the relaxation keeps the starting symmetry unless such an order lowers it. All this is at 0 K, for perfectly ordered crystals, without zero-point energy, spin–orbit coupling or a Hubbard U. VASP gives the energies, forces and stresses, and our own optimiser moves the atoms and the cell, with the stress corrected for the finite cutoff.", "caveats": ["This functional's exchange is a GGA's, which makes a magnetic insulator's gap far too narrow, or closes it. In our test rev-vdW-DF2 gave NiCl₂ 1.0 eV, where HSE06 gave 4.2."]}, "notes": ["This functional's exchange is a GGA's, which makes a magnetic insulator's gap far too narrow, or closes it. In our test rev-vdW-DF2 gave NiCl₂ 1.0 eV, where HSE06 gave 4.2."], "values": {"volume_Å3_per_atom": 10.29, "density_g_per_cm3": 5.23, "formation_energy_eV_per_atom": -1.905, "band_gap_eV": 0.53, "least_direct_gap_eV": 0.59, "magnetic_order": "ferrimagnetic", "net_spin_moment_μB_per_formula_unit": 0.0, "largest_atomic_spin_moment_μB": 2.32}, "structure": {"origin_choice": 2, "cell": {"a": 8.32}, "sites": [["Co", "8a", 0.125, 0.125, 0.125], ["Cr", "16d", 0.5, 0.5, 0.5], ["O", "32e", 0.2608, 0.2608, 0.2608]], "relaxed_in": "optB88-vdW", "starting_structure": "a measured one from the Crystallography Open Database", "before_relaxation": {"space_group": "Fd-3m", "origin_choice": 2, "cell": {"a": 8.335}, "sites": [["Co", "8a", 0.125, 0.125, 0.125], ["Cr", "16d", 0.5, 0.5, 0.5], ["O", "32e", 0.261, 0.261, 0.261]]}}, "measured": ["Measured at an unlisted temperature: a = 8.335 Å (Polyhedron, 1986; COD 9013147). The relaxed volume is 0.5% smaller. In the measured cell, the relaxed fractional coordinates put every atom within 0.01 Å of its measured place."], "notes_on_the_results": {"notes": ["Relaxed CoCr₂O₄: space group Fd-3m, 14 atoms in the primitive cell, 10.29 Å³ per atom, 5.23 g/cm³", "Neighbours: Co has 4 O at 1.96 Å [CoO₄ tetrahedron]. Cr has 6 O at 1.99 Å [CrO₆ octahedron, angles 85 to 95°]. O has 1 Co at 1.96 Å and 3 Cr at 1.99 Å. The shortest Cr–Cr distance is 2.94 Å, Co–Cr 3.45 Å and Co–Co 3.60 Å.", "Formation energy: −1.905 eV per atom, from ferromagnetic hcp Co (space group P6_3/mmc), antiferromagnetic bcc Cr (space group Im-3m) and O₂ molecules.", "Magnetism: ferrimagnetic, with no net moment. Spins are opposed in half of the Cr–Cr pairs at 2.94 Å and in 3/4 of the Co–Cr pairs at 3.45 Å. The moments within atomic spheres, whose radii are about 0.4 of each atom's shortest bond and so grow with it, are Co 2.23; Cr 2.32 and −2.29; O 0.06 μB.", "This is the lowest state found from 11 collinear starts. On the structure relaxed from parallel spins, rougher runs with fewer k-points give the states these energies in meV per Co or Cr atom, by the share of pairs that are opposed: Co opposed to Cr (none of Cr–Cr at 2.96 Å, all of Co–Cr at 3.47 Å and none of Co–Co at 3.63 Å), −143; this order (half of Cr–Cr at 2.96 Å, 3/4 of Co–Cr at 3.47 Å and none of Co–Co at 3.63 Å), −138; 2/3 of Cr–Cr at 2.96 Å, half of Co–Cr at 3.47 Å and all of Co–Co at 3.63 Å, −119; parallel, 0. With each relaxed and with the full k-points, this state lies 149 meV per Co or Cr atom below parallel spins. The order that is lowest in the list ends 1.6 meV per Co or Cr atom above this one. The list leaves out further states, from −118 up.", "This order strains the crystal by up to 1.5% and shifts atoms by up to 0.01 Å, which is averaged out in the structure above.", "Band gap (optB88-vdW): 0.53 eV, indirect, from a point near k = (0.78, 0.41, 0.11) to X. Both edges belong to the spin of the negative moments. The least direct gap within one spin is 0.59 eV, at X. Here k is in the reciprocal axes of the conventional cell."]}, "run_times": {"this_calculation": ["VASP, optB88-vdW single point, 17 runs (14 atoms): from 45 s (3×3×3 k-mesh, spin-polarised, light settings) to 2.9 min (5×5×5 k-mesh, spin-polarised) on 16 vCPUs, summing to 25 min.", "VASP, optB88-vdW single point, 2 runs (28 atoms, 32 k-points, spin-polarised, light settings): 2.6 to 3.5 min each on 32 vCPUs (AMD EPYC).", "The learned potential PET-OMat, finite-difference Hessian to precondition DFT's relaxation, 3 runs (14 atoms): 4 to 5 s each on 4 vCPUs (AMD EPYC), summing to 14 s.", "VASP, optB88-vdW relaxation, 3 runs (14 atoms, 4×4×4 k-mesh, spin-polarised, 4 steps): 4.5 to 6.7 min each on 16 vCPUs (AMD EPYC), summing to 17 min.", "VASP, optB88-vdW single point with band energies (14 atoms, 5×5×5 k-mesh, bands at 143 k-points, spin-polarised): 11 min on 16 vCPUs (Intel Xeon).", "Together these used 18 vCPU-hours."]}}